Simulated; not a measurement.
{"formula": "HfZr3Se8", "space_group": "R-3m", "property": "orbital make-up of the electronic states", "method": {"name": "r²SCAN+rVV10, with Löwdin's projections of the states", "program": "our DFT code", "known_error": "In our tests on 61 crystals, our DFT code and VASP agreed within 0.05 eV on a centre and 1 point on a share nine times in ten, but another choice of orbitals often changes a share by 10 to 60% of itself, and typically moves a centre by 0.1 eV, or by 0.3 for an early metal's d and 0.7 for a metal's p."}, "notes": ["Our DFT code projects the states on free atoms' orbitals, made orthogonal by Löwdin's method, and our own script averages over energy, so counts and shares are approximate.", "A shell's centre is the mean energy of the middle 80% of its filled states, over all its element's atoms, and its marks are the means around their 10% and 90% points. Its count includes its share of the bonds, so a formally empty shell has one too.", "Energies are from the valence-band top, and states are counted down to −17 eV. A shell may have gaps between its marks, so its centre is a mean and needn't be a level. Weight in a distant band can pull a mark far out, and the centre too.", "The shares of the highest filled and the lowest empty state are means over any states that are degenerate with them. Those within 0.3 eV can differ, since a flatter band nearby can outweigh that state.", "The rest of the states lies in shells that aren't named, such as most elements' outer s, or in no orbital, as between the atoms. Most metals' empty p shells aren't projected on, so their neighbours' counts and shares take in part of that weight.", "These states are calculated without spin–orbit coupling, which would split Hf 5d and Se 4p.", "The remaining notes are on the crystal's structure and ground state.", "With spin–orbit coupling a gap in r²SCAN+rVV10 is usually too narrow, so it needn't be nearer the real one than the gap without."], "caution": "The crystal's structure or ground state is in some doubt; see the notes after the results.", "structure": {"cell": {"a": 7.564, "c": 19.052}, "sites": [["Hf", "3a", 0, 0, 0], ["Zr", "9e", 0.5, 0, 0], ["Se", "6c", 0, 0, 0.251], ["Se", "18h", 0.1653, 0.8347, 0.082]], "relaxed_in": "r²SCAN+rVV10", "starting_structure": "a calculated one from the Alexandria database"}, "values": {"filled_shells": {"Hf 5d": {"electrons_per_atom": 2.7, "centre_eV": null, "lower_mark_eV": null, "upper_mark_eV": -1.7}, "Zr 4d": {"electrons_per_atom": 2.7, "centre_eV": null, "lower_mark_eV": null, "upper_mark_eV": -1.6}, "Se 4p": {"electrons_per_atom": 4.5, "centre_eV": -2.48, "lower_mark_eV": -4.0, "upper_mark_eV": -1.0}}, "shares_within_0.3_eV_of_the_valence_band_top_percent": {"Se 4p": 94, "Zr 4d": 3, "Hf 5d": 1, "the rest": 2}, "shares_within_0.3_eV_of_the_conduction_band_bottom_percent": {"Zr 4d": 63, "Se 4p": 17, "Hf 5d": 13, "the rest": 6}, "shares_of_the_highest_filled_state_percent": {"Se 4p": 98, "the rest": 2}, "shares_of_the_lowest_empty_state_percent": {"Zr 4d": 61, "Hf 5d": 19, "Se 4p": 15, "the rest": 6}}, "ground_state": {"method": "r²SCAN+rVV10", "program": "our DFT code", "energy_above_hull_meV_per_atom": 10, "magnetic_order": "none"}, "notes_on_the_results": {"notes": ["Part of Hf 5d lies far down, among the s bands, which pull its lower mark down to −10.6 eV, and can pull its centre too, which comes out at −3.49 eV, so neither is given as a value.", "Part of Zr 4d lies far down, among the s bands, which pull its lower mark down to −9.1 eV, and can pull its centre too, which comes out at −3.13 eV, so neither is given as a value.", "The remaining notes are on the crystal's structure and ground state.", "The crystal's relaxation began in space group C2/m with 12 atoms in the primitive cell, and ended within 0.03 Å of the higher symmetry of space group R-3m.", "At its size, the gap in r²SCAN+rVV10 is typically 20 to 40% too narrow, by our tests, and can be under half the real one."]}, "run_times": {"this_property": ["Our DFT code, r²SCAN+rVV10 single point with density of states (12 atoms, 6×6×6 k-mesh, 11×11×11 k-mesh for the density of states): 65 s on 16 vCPUs (AMD EPYC)."]}}